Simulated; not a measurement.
{"formula": "La3Au2N", "space_group": "C2/c", "property": "relaxed structure and formation energy", "method": {"name": "r²SCAN", "program": "dft", "known_error": "On alloys and other crystals with few anions or none in our tests, it missed measured formation enthalpies by 0.05 eV per atom and volumes by 1.5% on average. Its competing phases and elements may have used any of our builds. Put on one zero, their energies agreed within 0.13 meV per atom in nine of ten, but about one magnetic run in fifty ended in another state."}, "notes": ["A learned potential took the relaxation's first steps, and DFT finished it. No distortion of lower symmetry was looked for, except any that an order of spins or orbitals brings, so the crystal may be unstable against one.", "The values with spin–orbit coupling rest on a further run, with no atom moved. All the others leave it out.", "The hull is built from a list of measured and predicted phases of these elements, in the same method. Most of those were relaxed by a learned potential and then loosely by DFT, which in a few left the potential's cell as it was.", "In our tests the cohesive energies of 22 transition metals missed by 0.4 eV per atom on average, and a compound carries its elements' errors in proportion.", "The states at the Fermi level are averaged over about 0.1 eV.", "A label such as La1 counts that element's sites, in the structure's order.", "The formation energy is relative to double hcp La, fcc Au and N₂ molecules."], "values": {"formation_energy_eV_per_atom": -1.034, "energy_above_hull_meV_per_atom": 76, "cohesive_energy_eV_per_atom": 4.94, "band_gap_eV": 0.0, "states_at_fermi_level_per_eV_per_atom": 0.58, "unenhanced_sommerfeld_coefficient_mJ_per_K2_per_mol_of_atoms": 1.37, "density_g_per_cm3": 8.73, "volume_Å3_per_atom": 26.13, "magnetic_order": "none", "formation_energy_with_spin_orbit_eV_per_atom": -1.042, "band_gap_with_spin_orbit_eV": 0.0, "states_at_fermi_level_with_spin_orbit_per_eV_per_atom": 0.57, "dimensions_of_bonding": 3, "is_polar": false, "nearest_neighbours_Å": {"La–N": 2.29, "La–Au": 3.08}, "neighbours": {"La1": "1 N at 2.36 Å, 4 Au (2 at 3.08 and 2 at 3.19 Å) and 6 La (2 at 3.78, 2 at 3.94 and 2 at 4.00 Å)", "La2": "2 N at 2.29 and 2.87 Å, 4 Au at 3.13 to 3.28 Å and 7 La at 3.50 to 4.02 Å", "Au": "6 La at 3.08 to 3.28 Å and 1 Au at 3.31 Å", "N": "5 La (2 at 2.29, 1 at 2.36 and 2 at 2.87 Å) [distorted NLa₅ trigonal bipyramid]"}, "lowest_mixture_of_other_formulas": [{"formula": "LaAu", "space_group": "Cmcm", "share_of_atoms": 0.667, "formation_energy_eV_per_atom": -0.9, "structure_is_from": "the Materials Project"}, {"formula": "LaN", "space_group": "I4mm", "share_of_atoms": 0.333, "formation_energy_eV_per_atom": -1.531, "structure_is_from": "our own calculations"}], "energy_above_that_mixture_meV_per_atom": 76}, "structure": {"cell": {"a": 12.037, "b": 7.458, "c": 7.268, "beta": 106.02}, "sites": [["La", "4e", 0, 0.1026, 0.25], ["La", "8f", 0.1364, 0.4336, 0.9835], ["Au", "8f", 0.1744, 0.1728, 0.6418], ["N", "4e", 0, 0.4186, 0.25]], "relaxed_in": "r²SCAN", "before_relaxation": {"source": "a calculated one from the Alexandria database", "space_group": "C2/c", "cell": {"a": 12.121, "b": 7.444, "c": 7.335, "beta": 105.74}, "sites": [["La", "4e", 0, 0.103, 0.25], ["La", "8f", 0.1353, 0.4341, 0.9783], ["Au", "8f", 0.1746, 0.1714, 0.6448], ["N", "4e", 0, 0.4174, 0.25]]}}, "notes_on_the_results": {"notes": ["Another structure of this formula, one from Alexandria in space group Cmcm, lies 51 meV per atom below the crystal. That structure has a formation energy of −1.086 eV per atom and 26.2 Å³ per atom, and is listed with 12 atoms in its primitive cell. On its own mesh of k-points, that structure's gap is zero in r²SCAN.", "The LaN in the mixture lies 12 meV per atom below a measured form, which is in space group Fm-3m (COD 1537959).", "No lower state came from starting with parallel spins."]}, "run_times": {"relaxation_and_ground_state": ["The learned potential PET-MAD, first guess at the structure, which DFT may not use (12 atoms): 12 s on 4 vCPUs (AMD EPYC).", "r²SCAN single point, 2 runs (12 atoms): 32 s (30 k-points, spin-polarised) and 34 s (100 k-points, light settings) on 4 vCPUs (Intel Xeon).", "r²SCAN single point, 3 runs (12 atoms): from 13 s (100 k-points, spin-polarised, light settings) to 29 s (294 k-points) on 16 vCPUs (Intel Xeon), summing to 62 s.", "r²SCAN relaxation (12 atoms, 135 k-points, 7 steps): 35 s on 16 vCPUs (Intel Xeon).", "r²SCAN single point with band energies (12 atoms, 144 k-points, bands at 207 k-points): 31 s on 16 vCPUs (Intel Xeon).", "r²SCAN single point with density of states (12 atoms, 4×4×4 k-mesh, 8×8×8 k-mesh for the density of states): 26 s on 16 vCPUs (Intel Xeon).", "r²SCAN+SOC single point with density of states (12 atoms, 4×4×4 k-mesh, 8×8×8 k-mesh for the density of states): 69 s on 16 vCPUs (Intel Xeon).", "Together these used 65 vCPU-minutes."]}}